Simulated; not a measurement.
{"formula": "Al2Se3", "space_group": "Cc", "property": "elastic stiffness", "method": {"name": "r²SCAN, from the stresses under strains of about 1% with the atoms relaxed, at 0 K", "program": "dft", "known_error": "In our tests of r²SCAN on semiconductors and insulators without moments, the bulk modulus was typically 6% from the measured one (167 crystals), and the shear modulus 4%, mostly too high (57)."}, "notes": ["The constants are the independent ones, in Voigt's notation, with x along a and y in the plane of a and b.", "The first three moduli are a polycrystal's, as Hill's means of Reuss's and Voigt's bounds, and they give the sound speeds and the Debye temperature. The hydrostatic bulk modulus is a single crystal's, in the limit of zero pressure. The minimum conductivity is Cahill's estimate of what vibrations alone would carry in the same solid fully disordered, at high temperature, and isn't the crystal's.", "An elastically stable crystal can still have unstable vibrations.", "The remaining notes are on the crystal's structure and ground state.", "The gap in r²SCAN is typically 20 to 30% too narrow, by our tests."], "structure": {"cell": {"a": 11.824, "b": 6.78, "c": 7.392, "beta": 121.09}, "sites": [["Al", "4a", 0, 0.0657, 0], ["Al", "4a", 0.1589, 0.4035, 0.4879], ["Se", "4a", 0.0292, 0.4139, 0.1035], ["Se", "4a", 0.2021, 0.0889, 0.6288], ["Se", "4a", 0.3628, 0.4112, 0.1152]], "relaxed_in": "r²SCAN", "starting_structure": "a measured one from the Crystallography Open Database"}, "values": {"bulk_modulus_GPa": 33.0, "shear_modulus_GPa": 22.8, "young_modulus_GPa": 55.7, "poisson_ratio": 0.22, "elastically_stable": true, "elastic_constants_GPa": {"C11": 53.5, "C12": 17.4, "C13": 15.1, "C22": 57.3, "C23": 18.5, "C33": 93.1, "C44": 23.2, "C55": 22.1, "C66": 20.6, "C15": -3.1, "C25": -0.8, "C35": -5.5, "C46": -1.3}, "density_g_per_cm3": 3.81, "hydrostatic_bulk_modulus_GPa": 32.0, "bulk_modulus_bounds_GPa": [32.0, 34.0], "shear_modulus_bounds_GPa": [22.3, 23.4], "universal_anisotropy_index": 0.31, "bulk_over_shear_modulus": 1.44, "young_moduli_along_x_y_z_GPa": [46.9, 49.5, 84.3], "linear_compressibilities_along_x_y_z_per_TPa": [13.4, 11.3, 6.55], "longitudinal_sound_speed_km_per_s": 4.08, "transverse_sound_speed_km_per_s": 2.45, "mean_sound_speed_km_per_s": 2.71, "debye_temperature_K": 274, "minimum_lattice_thermal_conductivity_W_per_m_K": 0.58}, "measured": ["Measured: density 3.91 g/cm³ (monoclinic)."], "ground_state": {"method": "r²SCAN", "program": "dft", "energy_above_hull_meV_per_atom": 0, "magnetic_order": "none"}, "run_times": {"this_property": ["r²SCAN relaxation in a fixed cell for the elastic constants, 9 runs (10 atoms, 72 k-points): from 8 s (2 steps) to 25 s (5 steps) on 16 vCPUs, summing to 2.5 min."]}}